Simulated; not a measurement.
{"formula": "Pb3Zn3V2TeO14", "space_group": "P321", "property": "relaxed structure and formation energy", "method": {"name": "r²SCAN", "program": "dft", "known_error": "On oxides and halides in our tests, it missed measured formation enthalpies by 0.07 eV per atom and volumes by 1% on average. Its competing phases and elements may have used one too. Put on one zero, their energies agreed within 0.13 meV per atom in nine of ten, but about one magnetic run in fifty ended in another state."}, "notes": ["A learned potential took the relaxation's first steps, and DFT finished it. No distortion of lower symmetry was looked for, except any that an order of spins or orbitals brings, so the crystal may be unstable against one.", "The values with spin–orbit coupling rest on a further run, with no atom moved. All the others leave it out. In our tests on four compounds of Pb, formation energies lay 0.12 eV per atom below measured enthalpies on average without the coupling, and 0.03 below with it.", "The hull is built from a list of measured and predicted phases of these elements, in the same method. Most of those were relaxed by a learned potential and then loosely by DFT, which in a few left the potential's cell as it was.", "In our tests the cohesive energies of 22 transition metals missed by 0.4 eV per atom on average, and a compound carries its elements' errors in proportion.", "Without spin–orbit coupling, which lowers free atoms of Tl, Pb, Bi and Po, the cohesive energy is too high.", "A label such as O1 counts that element's sites, in the structure's order.", "Our list of phases has no other structure of this formula, so none was compared.", "In our tests on thirteen oxides of pentavalent V, the gap in r²SCAN was from 13% narrower than the measured one to 30% wider, and more often wider.", "With spin–orbit coupling a gap in r²SCAN is usually too narrow, so it needn't be nearer the real one than the gap without."], "values": {"formation_energy_eV_per_atom": -1.831, "energy_above_hull_meV_per_atom": 0, "cohesive_energy_eV_per_atom": 4.62, "band_gap_eV": 3.49, "gap_is_direct": false, "least_direct_gap_eV": 3.73, "density_g_per_cm3": 6.3, "volume_Å3_per_atom": 14.58, "magnetic_order": "none", "formation_energy_with_spin_orbit_eV_per_atom": -1.785, "band_gap_with_spin_orbit_eV": 3.24, "least_direct_gap_with_spin_orbit_eV": 3.55, "dimensions_of_bonding": 3, "is_polar": false, "nearest_neighbours_Å": {"V–O": 1.68, "Te–O": 1.93, "Zn–O": 1.93, "Pb–O": 2.34}, "neighbours": {"Pb": "6 O (2 at 2.34, 2 at 2.68 and 2 at 2.91 Å, the nearest two 67° apart) [2 more O at 3.08 Å]", "Zn": "4 O (2 at 1.93 and 2 at 1.97 Å) [ZnO₄ tetrahedron, angles 102 to 130°]", "V": "4 O (1 at 1.68 and 3 at 1.73 Å) [VO₄ tetrahedron]", "Te": "6 O at 1.93 Å [TeO₆ octahedron, angles 84 to 96°]", "O1": "1 V at 1.68 Å and 3 Pb at 2.91 Å", "O2": "1 Te at 1.93 Å, 1 Zn at 1.93 Å (Te–O–Zn 120°) and 1 Pb at 2.34 Å", "O3": "1 V at 1.73 Å, 1 Zn at 1.97 Å (V–O–Zn 130°) and 1 Pb at 2.68 Å"}, "shortest_distances_of_other_pairs_Å": {"Zn–V": 3.35, "Pb–V": 3.54, "Zn–Zn": 3.63, "Pb–Zn": 3.94}, "lowest_mixture_of_other_formulas": [{"formula": "Pb3V2O8", "space_group": "P2_1/c", "share_of_atoms": 0.565, "formation_energy_eV_per_atom": -2.076, "structure_is_from": "the Materials Project"}, {"formula": "Zn3TeO6", "space_group": "C2/c", "share_of_atoms": 0.435, "formation_energy_eV_per_atom": -1.472, "structure_is_by_analogy": true}], "energy_above_that_mixture_meV_per_atom": -18}, "measured": ["Measured at an unlisted temperature: a = 8.608 Å and c = 5.186 Å (Yu et al., Journal of the American Chemical Society, 2016; COD 4125026). The relaxed volume is 0.7% larger. In the measured cell, the relaxed fractional coordinates put every atom within 0.06 Å of its measured place.", "Measured: band gap 3.68 eV (trigonal).", "Measured: density 6.374 g/cm³ (trigonal, polycrystal, X-ray density).", "Measured: density 6.343 g/cm³ (trigonal, X-ray density).", "Measured: volume 14.47 Å³/atom (293 K, diffraction)."], "structure": {"cell": {"a": 8.637, "c": 5.189}, "sites": [["Pb", "3e", 0.393, 0, 0], ["Zn", "3f", 0.7572, 0, 0.5], ["V", "2d", "1/3", "2/3", 0.5492], ["Te", "1a", 0, 0, 0], ["O", "2d", "1/3", "2/3", 0.2263], ["O", "6g", 0.0873, 0.2101, 0.2131], ["O", "6g", 0.1917, 0.7355, 0.6714]], "relaxed_in": "r²SCAN", "before_relaxation": {"source": "a measured one from the Crystallography Open Database", "space_group": "P321", "cell": {"a": 8.608, "c": 5.186}, "sites": [["Pb", "3e", 0.3956, 0, 0], ["Zn", "3f", 0.7575, 0, 0.5], ["V", "2d", "1/3", "2/3", 0.5382], ["Te", "1a", 0, 0, 0], ["O", "2d", "1/3", "2/3", 0.215], ["O", "6g", 0.086, 0.211, 0.213], ["O", "6g", 0.197, 0.739, 0.673]]}}, "notes_on_the_results": {"notes": ["Through its 6 O, Pb shares an edge with 1 Te, and corners with 4 Pb (Pb–O–Pb 105°), 4 Zn and 4 V. Through its 4 O, Zn shares corners with 4 Pb, 2 V and 2 Te. Through its 4 O, V shares corners with 6 Pb and 3 Zn. Through its 6 O, Te shares edges with 3 Pb, and corners with 6 Zn.", "The formation energy is relative to fcc Pb, hcp Zn, bcc V, trigonal Te and O₂ molecules.", "The relaxed crystal is itself among the listed phases, one from the Materials Project, and the Materials Project or the COD lists a sample in its space group.", "No moments survive from a start with parallel spins.", "The band gap is indirect, from a point near k = (0, 0, 0.04) to A. The least direct gap lies at a point near k = (0, 0, 0.02). Here k is in the reciprocal axes of the conventional cell."]}, "run_times": {"relaxation_and_ground_state": ["The learned potential PET-OMat, first guess at the structure, which DFT may not use (23 atoms): 9 s on 4 vCPUs (AMD EPYC).", "r²SCAN single point, 3 runs (23 atoms): from 21 s (36 k-points, spin-polarised) to 37 s (144 k-points) on 4 vCPUs, summing to 84 s.", "r²SCAN relaxation (23 atoms, 36 k-points, 6 steps): 19 s on 4 vCPUs (AMD EPYC 9R45).", "r²SCAN single point with band energies, 3 runs (23 atoms, 36 k-points): from 22 s (bands at 9 k-points) to 94 s (bands at 57 k-points) on 4 vCPUs (Intel Xeon), summing to 2.5 min.", "r²SCAN+SOC single point with band energies (23 atoms, 36 k-points, bands at 10 k-points): 75 s on 4 vCPUs (Intel Xeon 6975P-C).", "r²SCAN+SOC single point with band energies (23 atoms, 36 k-points, with a search for the band edges over many further k-points): 30 s on 16 vCPUs (AMD EPYC).", "Together these used 30 vCPU-minutes."]}}